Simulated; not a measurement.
{"series": "Core levels after adsorption of HNEtMe on Ru(0001)", "what_changes": "how the surface is ended", "about": "These values are gathered from the members' own records, and the series may have further members that aren't given here. A pair of members is compared in the methods that have both. The methods disagree on it if two put it in opposite orders, each by more than any stated margin, and it's otherwise too close to tell if one is within that margin. Signs are counted likewise. A percentage is null where the mean size is within the margin. Agreement between methods doesn't show that they're right.", "quantities": [{"quantity": "N 1s binding energy from the Fermi level, in eV", "methods_and_checks": ["Plane-wave PAW DFT in VASP 6.6.1, as the difference of total energies with and without a core hole, corrected on a surface for the hole's periodic images. Each functional takes the same structure, which r²SCAN+rVV10 in our DFT code relaxed, mostly from a learned potential's proposal. Each element's binding energies are tied to one measured line, so the functionals' agreement on their size shows little, and it's their changes between members that test them. The runs have a frozen core, and on our test molecules r²SCAN's 2p shifts of Al, Si, P and S were on average 6 to 7% larger than all-electron PySCF's, by up to 0.6 eV, and some metals' were off by as large a share or more. A small shift whose initial- and final-state parts nearly cancel can be off by a larger one. A member with unlike atoms of an element gives the sort that its note names. Unless the quantity names an element, that atom can be of another element from one member to the next, as the one that binds comes first. Outside metals each face has its own zero, its vacuum level, so a change of binding energy between faces includes that of their potentials, and spectra wouldn't show it as it stands. Members can differ in their site and coverage, and their own records have the known errors."], "members": [{"member": "bare Ru(0001)", "note": "1s of N in HNEtMe, bonded to H and 2 C, and to Ru of the surface; its sort is unchecked against measurements", "r²SCAN": 399.73, "RPBE": 399.74, "PBEsol": 399.76}, {"member": "Ru(0001), with a quarter layer of O in hcp hollows (2×2)", "note": "1s of N in HNEtMe, bonded to H and 2 C, and to Ru of the surface; its sort is unchecked against measurements", "r²SCAN": 399.59, "RPBE": 399.65, "PBEsol": 399.67}], "agreement": {"margin": 0.1, "all methods": {"on_each_member's_sign": {"agree": 2, "disagree": 0}, "on_each_pair's_order": {"agree": 0, "disagree": 0, "too_close_to_tell": 1}}, "RPBE against r²SCAN": {"on_each_member's_sign": {"agree": 2, "disagree": 0}, "on_each_pair's_order": {"agree": 0, "disagree": 0, "too_close_to_tell": 1}, "mean_difference": 0.035, "mean_absolute_difference_as_percent_of_the_mean_size": 0.0, "mean_absolute_difference_in_changes_between_members_as_percent_of_their_mean_size": 35.7}, "PBEsol against r²SCAN": {"on_each_member's_sign": {"agree": 2, "disagree": 0}, "on_each_pair's_order": {"agree": 0, "disagree": 0, "too_close_to_tell": 1}, "mean_difference": 0.055, "mean_absolute_difference_as_percent_of_the_mean_size": 0.0, "mean_absolute_difference_in_changes_between_members_as_percent_of_their_mean_size": 35.7}}}, {"quantity": "shift from free HNEtMe's N bonded to H and 2 C, in eV", "methods_and_checks": ["Plane-wave PAW DFT in VASP 6.6.1, as the difference of total energies with and without a core hole, corrected on a surface for the hole's periodic images. Each functional takes the same structure, which r²SCAN+rVV10 in our DFT code relaxed, mostly from a learned potential's proposal. Each element's binding energies are tied to one measured line, so the functionals' agreement on their size shows little, and it's their changes between members that test them. The runs have a frozen core, and on our test molecules r²SCAN's 2p shifts of Al, Si, P and S were on average 6 to 7% larger than all-electron PySCF's, by up to 0.6 eV, and some metals' were off by as large a share or more. A small shift whose initial- and final-state parts nearly cancel can be off by a larger one. A member with unlike atoms of an element gives the sort that its note names. Unless the quantity names an element, that atom can be of another element from one member to the next, as the one that binds comes first. Outside metals each face has its own zero, its vacuum level, so a change of binding energy between faces includes that of their potentials, and spectra wouldn't show it as it stands. Members can differ in their site and coverage, and their own records have the known errors."], "members": [{"member": "bare Ru(0001)", "note": "1s of N in HNEtMe, bonded to H and 2 C, and to Ru of the surface; counted from free HNEtMe's N bonded to H and 2 C; its sort is unchecked against measurements", "r²SCAN": 0.13, "RPBE": 0.0, "PBEsol": 0.2}, {"member": "Ru(0001), with a quarter layer of O in hcp hollows (2×2)", "note": "1s of N in HNEtMe, bonded to H and 2 C, and to Ru of the surface; counted from free HNEtMe's N bonded to H and 2 C; its sort is unchecked against measurements", "r²SCAN": 0.16, "RPBE": 0.06, "PBEsol": 0.23}], "agreement": {"margin": 0.1, "all methods": {"on_each_member's_sign": {"agree": 0, "disagree": 0, "too_close_to_tell": 2}, "on_each_pair's_order": {"agree": 0, "disagree": 0, "too_close_to_tell": 1}}, "RPBE against r²SCAN": {"on_each_member's_sign": {"agree": 0, "disagree": 0, "too_close_to_tell": 2}, "on_each_pair's_order": {"agree": 0, "disagree": 0, "too_close_to_tell": 1}, "mean_difference": -0.115, "mean_absolute_difference_as_percent_of_the_mean_size": 79.3, "mean_absolute_difference_in_changes_between_members_as_percent_of_their_mean_size": null}, "PBEsol against r²SCAN": {"on_each_member's_sign": {"agree": 2, "disagree": 0}, "on_each_pair's_order": {"agree": 0, "disagree": 0, "too_close_to_tell": 1}, "mean_difference": 0.07, "mean_absolute_difference_as_percent_of_the_mean_size": 48.3, "mean_absolute_difference_in_changes_between_members_as_percent_of_their_mean_size": null}}}, {"quantity": "C 1s binding energy from the Fermi level, in eV", "methods_and_checks": ["Plane-wave PAW DFT in VASP 6.6.1, as the difference of total energies with and without a core hole, corrected on a surface for the hole's periodic images. Each functional takes the same structure, which r²SCAN+rVV10 in our DFT code relaxed, mostly from a learned potential's proposal. Each element's binding energies are tied to one measured line, so the functionals' agreement on their size shows little, and it's their changes between members that test them. The runs have a frozen core, and on our test molecules r²SCAN's 2p shifts of Al, Si, P and S were on average 6 to 7% larger than all-electron PySCF's, by up to 0.6 eV, and some metals' were off by as large a share or more. A small shift whose initial- and final-state parts nearly cancel can be off by a larger one. A member with unlike atoms of an element gives the sort that its note names. Unless the quantity names an element, that atom can be of another element from one member to the next, as the one that binds comes first. Outside metals each face has its own zero, its vacuum level, so a change of binding energy between faces includes that of their potentials, and spectra wouldn't show it as it stands. Members can differ in their site and coverage, and their own records have the known errors."], "members": [{"member": "bare Ru(0001)", "note": "1s of C in HNEtMe, bonded to 3 H and N; its sort is unchecked against measurements", "r²SCAN": 285.61, "RPBE": 285.57, "PBEsol": 285.46}, {"member": "Ru(0001), with a quarter layer of O in hcp hollows (2×2)", "note": "1s of C in HNEtMe, bonded to 2 H, N and C; its sort is unchecked against measurements", "r²SCAN": 285.41, "RPBE": 285.44, "PBEsol": 285.37}]}, {"quantity": "shift from free HNEtMe's C bonded to 3 H and N, in eV", "methods_and_checks": ["Plane-wave PAW DFT in VASP 6.6.1, as the difference of total energies with and without a core hole, corrected on a surface for the hole's periodic images. Each functional takes the same structure, which r²SCAN+rVV10 in our DFT code relaxed, mostly from a learned potential's proposal. Each element's binding energies are tied to one measured line, so the functionals' agreement on their size shows little, and it's their changes between members that test them. The runs have a frozen core, and on our test molecules r²SCAN's 2p shifts of Al, Si, P and S were on average 6 to 7% larger than all-electron PySCF's, by up to 0.6 eV, and some metals' were off by as large a share or more. A small shift whose initial- and final-state parts nearly cancel can be off by a larger one. A member with unlike atoms of an element gives the sort that its note names. Unless the quantity names an element, that atom can be of another element from one member to the next, as the one that binds comes first. Outside metals each face has its own zero, its vacuum level, so a change of binding energy between faces includes that of their potentials, and spectra wouldn't show it as it stands. Members can differ in their site and coverage, and their own records have the known errors."], "members": [{"member": "bare Ru(0001)", "note": "1s of C in HNEtMe, bonded to 3 H and N; counted from free HNEtMe's C bonded to 3 H and N; its sort is unchecked against measurements", "r²SCAN": -0.65, "RPBE": -0.82, "PBEsol": -0.68}, {"member": "Ru(0001), with a quarter layer of O in hcp hollows (2×2)", "note": "1s of C in HNEtMe, bonded to 3 H and N; counted from free HNEtMe's C bonded to 3 H and N; its sort is unchecked against measurements", "r²SCAN": -0.68, "RPBE": -0.79, "PBEsol": -0.67}], "agreement": {"margin": 0.1, "all methods": {"on_each_member's_sign": {"agree": 2, "disagree": 0}, "on_each_pair's_order": {"agree": 0, "disagree": 0, "too_close_to_tell": 1}}, "RPBE against r²SCAN": {"on_each_member's_sign": {"agree": 2, "disagree": 0}, "on_each_pair's_order": {"agree": 0, "disagree": 0, "too_close_to_tell": 1}, "mean_difference": -0.14, "mean_absolute_difference_as_percent_of_the_mean_size": 21.1, "mean_absolute_difference_in_changes_between_members_as_percent_of_their_mean_size": null}, "PBEsol against r²SCAN": {"on_each_member's_sign": {"agree": 2, "disagree": 0}, "on_each_pair's_order": {"agree": 0, "disagree": 0, "too_close_to_tell": 1}, "mean_difference": -0.01, "mean_absolute_difference_as_percent_of_the_mean_size": 3.0, "mean_absolute_difference_in_changes_between_members_as_percent_of_their_mean_size": null}}}, {"quantity": "shift from free HNEtMe's C bonded to 2 H, N and C, in eV", "methods_and_checks": ["Plane-wave PAW DFT in VASP 6.6.1, as the difference of total energies with and without a core hole, corrected on a surface for the hole's periodic images. Each functional takes the same structure, which r²SCAN+rVV10 in our DFT code relaxed, mostly from a learned potential's proposal. Each element's binding energies are tied to one measured line, so the functionals' agreement on their size shows little, and it's their changes between members that test them. The runs have a frozen core, and on our test molecules r²SCAN's 2p shifts of Al, Si, P and S were on average 6 to 7% larger than all-electron PySCF's, by up to 0.6 eV, and some metals' were off by as large a share or more. A small shift whose initial- and final-state parts nearly cancel can be off by a larger one. A member with unlike atoms of an element gives the sort that its note names. Unless the quantity names an element, that atom can be of another element from one member to the next, as the one that binds comes first. Outside metals each face has its own zero, its vacuum level, so a change of binding energy between faces includes that of their potentials, and spectra wouldn't show it as it stands. Members can differ in their site and coverage, and their own records have the known errors."], "members": [{"member": "bare Ru(0001)", "note": "1s of C in HNEtMe, bonded to 2 H, N and C; counted from free HNEtMe's C bonded to 2 H, N and C; its sort is unchecked against measurements", "r²SCAN": -0.51, "RPBE": -0.67, "PBEsol": -0.54}, {"member": "Ru(0001), with a quarter layer of O in hcp hollows (2×2)", "note": "1s of C in HNEtMe, bonded to 2 H, N and C; counted from free HNEtMe's C bonded to 2 H, N and C; its sort is unchecked against measurements", "r²SCAN": -0.69, "RPBE": -0.8, "PBEsol": -0.69}], "agreement": {"margin": 0.1, "all methods": {"on_each_member's_sign": {"agree": 2, "disagree": 0}, "on_each_pair's_order": {"agree": 1, "disagree": 0}}, "RPBE against r²SCAN": {"on_each_member's_sign": {"agree": 2, "disagree": 0}, "on_each_pair's_order": {"agree": 1, "disagree": 0}, "mean_difference": -0.135, "mean_absolute_difference_as_percent_of_the_mean_size": 22.5, "mean_absolute_difference_in_changes_between_members_as_percent_of_their_mean_size": 27.8}, "PBEsol against r²SCAN": {"on_each_member's_sign": {"agree": 2, "disagree": 0}, "on_each_pair's_order": {"agree": 1, "disagree": 0}, "mean_difference": -0.015, "mean_absolute_difference_as_percent_of_the_mean_size": 2.5, "mean_absolute_difference_in_changes_between_members_as_percent_of_their_mean_size": 16.7}}}, {"quantity": "shift from free HNEtMe's C bonded to 3 H and C, in eV", "methods_and_checks": ["Plane-wave PAW DFT in VASP 6.6.1, as the difference of total energies with and without a core hole, corrected on a surface for the hole's periodic images. Each functional takes the same structure, which r²SCAN+rVV10 in our DFT code relaxed, mostly from a learned potential's proposal. Each element's binding energies are tied to one measured line, so the functionals' agreement on their size shows little, and it's their changes between members that test them. The runs have a frozen core, and on our test molecules r²SCAN's 2p shifts of Al, Si, P and S were on average 6 to 7% larger than all-electron PySCF's, by up to 0.6 eV, and some metals' were off by as large a share or more. A small shift whose initial- and final-state parts nearly cancel can be off by a larger one. A member with unlike atoms of an element gives the sort that its note names. Unless the quantity names an element, that atom can be of another element from one member to the next, as the one that binds comes first. Outside metals each face has its own zero, its vacuum level, so a change of binding energy between faces includes that of their potentials, and spectra wouldn't show it as it stands. Members can differ in their site and coverage, and their own records have the known errors."], "members": [{"member": "bare Ru(0001)", "note": "1s of C in HNEtMe, bonded to 3 H and C; counted from free HNEtMe's C bonded to 3 H and C; its sort is unchecked against measurements", "r²SCAN": -0.85, "RPBE": -1.01, "PBEsol": -0.88}, {"member": "Ru(0001), with a quarter layer of O in hcp hollows (2×2)", "note": "1s of C in HNEtMe, bonded to 3 H and C; counted from free HNEtMe's C bonded to 3 H and C; its own record has a doubt; its sort is unchecked against measurements. With a hole in every cell the work function is under 2 eV, so the species probably draws too many electrons.", "r²SCAN": -0.14, "RPBE": -0.15, "PBEsol": -0.1}], "agreement": {"margin": 0.1, "all methods": {"on_each_member's_sign": {"agree": 1, "disagree": 0, "too_close_to_tell": 1}, "on_each_pair's_order": {"agree": 1, "disagree": 0}}, "RPBE against r²SCAN": {"on_each_member's_sign": {"agree": 2, "disagree": 0}, "on_each_pair's_order": {"agree": 1, "disagree": 0}, "mean_difference": -0.085, "mean_absolute_difference_as_percent_of_the_mean_size": 17.2, "mean_absolute_difference_in_changes_between_members_as_percent_of_their_mean_size": 21.1}, "PBEsol against r²SCAN": {"on_each_member's_sign": {"agree": 1, "disagree": 0, "too_close_to_tell": 1}, "on_each_pair's_order": {"agree": 1, "disagree": 0}, "mean_difference": 0.005, "mean_absolute_difference_as_percent_of_the_mean_size": 7.1, "mean_absolute_difference_in_changes_between_members_as_percent_of_their_mean_size": 9.9}}}, {"quantity": "shift from the substrate's own line, of a surface atom that the species has changed, in eV", "methods_and_checks": ["Plane-wave PAW DFT in VASP 6.6.1, as the difference of total energies with and without a core hole, corrected on a surface for the hole's periodic images. Each functional takes the same structure, which r²SCAN+rVV10 in our DFT code relaxed, mostly from a learned potential's proposal. Each element's binding energies are tied to one measured line, so the functionals' agreement on their size shows little, and it's their changes between members that test them. The runs have a frozen core, and on our test molecules r²SCAN's 2p shifts of Al, Si, P and S were on average 6 to 7% larger than all-electron PySCF's, by up to 0.6 eV, and some metals' were off by as large a share or more. A small shift whose initial- and final-state parts nearly cancel can be off by a larger one. A member with unlike atoms of an element gives the sort that its note names. Unless the quantity names an element, that atom can be of another element from one member to the next, as the one that binds comes first. Outside metals each face has its own zero, its vacuum level, so a change of binding energy between faces includes that of their potentials, and spectra wouldn't show it as it stands. Members can differ in their site and coverage, and their own records have the known errors."], "members": [{"member": "bare Ru(0001)", "note": "3d5/2 of surface Ru bonded to 9 Ru, and to N of the species; its sort is unchecked against measurements", "r²SCAN": -0.18, "RPBE": -0.18, "PBEsol": -0.14}, {"member": "Ru(0001), with a quarter layer of O in hcp hollows (2×2)", "note": "3d5/2 of surface Ru bonded to 9 Ru, and to N of the species; its sort is unchecked against measurements", "r²SCAN": -0.33, "RPBE": -0.31, "PBEsol": -0.27}], "agreement": {"margin": 0.1, "all methods": {"on_each_member's_sign": {"agree": 2, "disagree": 0}, "on_each_pair's_order": {"agree": 1, "disagree": 0}}, "RPBE against r²SCAN": {"on_each_member's_sign": {"agree": 2, "disagree": 0}, "on_each_pair's_order": {"agree": 1, "disagree": 0}, "mean_difference": 0.01, "mean_absolute_difference_as_percent_of_the_mean_size": 3.9, "mean_absolute_difference_in_changes_between_members_as_percent_of_their_mean_size": 13.3}, "PBEsol against r²SCAN": {"on_each_member's_sign": {"agree": 2, "disagree": 0}, "on_each_pair's_order": {"agree": 1, "disagree": 0}, "mean_difference": 0.05, "mean_absolute_difference_as_percent_of_the_mean_size": 19.6, "mean_absolute_difference_in_changes_between_members_as_percent_of_their_mean_size": 13.3}}}]}